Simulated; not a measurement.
{"formula": "Hf2ZrZn", "space_group": "P4mm", "property": "optical response and colour of a metal", "method": {"name": "r²SCAN", "program": "dft", "known_error": "In our tests on 21 metals, its reflectance near 633 nm missed the measured one by 4 percentage points in the median, but by 19 to 28 in copper, TiN and AuAl₂, and in an earlier test by 38 in VN."}, "notes": ["The spectrum is that of independent particles, without local fields or spin–orbit coupling. The free electrons' damping isn't calculated, but taken as 0.1 eV. The transitions between bands are smeared by 0.1 eV, and their lifetimes, which would smooth peaks and dips, are left out.", "A reflectance is a flat surface's at normal incidence, and the colour is that of its mirror reflection in daylight. They and ε are means over polarisations. The film is free-standing and has that mean ε, and the sunlight is AM1.5G. The sphere is far smaller than the wavelength, and a value for a range is a mean over photon energy. The dip is the lowest clear local minimum from 390 to 750 nm, and its place is only rough.", "The lowest plasmon is taken as the first energy at which ε₁ rises through zero with an ε₂ under 2, or under 5 if that zero is sharp. The strongest peak of energy loss can lie far higher. Over 8 eV ε₁ often grazes zero, so the plasmon can be many eV wide, and another zero could have counted. Its energy hasn't been tested against measurement."], "structure": {"cell": {"a": 3.193, "c": 8.044}, "sites": [["Hf", "1a", 0, 0, 0], ["Hf", "1b", 0.5, 0.5, 0.2655], ["Zr", "1a", 0, 0, 0.5448], ["Zn", "1b", 0.5, 0.5, 0.7765]], "relaxed_in": "r²SCAN", "starting_structure": "a calculated one from the Open Quantum Materials Database"}, "values": {"unscreened_plasma_energy_of_free_electrons_eV": 3.99, "least_unscreened_plasma_energy_over_polarisations_eV": 2.86, "polarisation_of_plasmon_and_onset": "across c", "lowest_plasmon_eV": 16.42, "interband_onset_eV": null, "reflectance_percent": {"450 nm": 43, "550 nm": 60, "633 nm": 60, "650 nm": 60}, "permittivity_at_633_nm": {"ε1": -3.1, "ε2": 26}, "dip_in_reflectance": {"wavelength_nm": 450, "reflectance_percent": 43}, "interband_ε2": {"0.5 eV": 48, "0.75 eV": 34, "1 eV": 35, "1.25 eV": 30, "1.5 eV": 26, "2 eV": 26, "3 eV": 13, "5 eV": 8.8}, "plasmonic_quality_−ε1/ε2_at_633_nm": 0.12, "colour_CIELAB": {"L*": 81, "a*": -3, "b*": 14, "C*": 14}, "sunlight_absorbed_by_an_opaque_piece_percent": 42, "daylight_through_a_10_nm_film_percent": 23, "width_of_hyperbolic_range_eV": 0.0, "absorption_of_a_small_sphere_in_water_um2_per_um3": {"400 to 700 nm": 17, "700 to 1350 nm": 4.7}, "mean_interband_ε2_from_800_to_2500_nm": 34}, "ground_state": {"method": "r²SCAN", "program": "dft", "energy_above_hull_meV_per_atom": 32, "magnetic_order": "none"}, "notes_on_the_results": {"notes": ["The free electrons' plasma energy is 3.99 eV (4.5 across c and 2.9 along c). The plasmon is given for light polarised across c, where the crystal conducts best. That polarisation's ε₁ first rises through zero at 1.28 eV, but with an ε₂ of 25 that is too damped to count as a plasmon. The lowest zero that is sharp, or has little loss, is the plasmon at 16.42 eV.", "For light polarised across c, the ε₂ of the transitions between bands is already over 1 at 0.3 eV, the lowest energy that is looked at, so no onset is given. A clear window, in which it stays under 1 just above the plasmon, is looked for only where the plasmon lies under 5 eV.", "At 633 nm, depending on the polarisation, it reflects 59% across c and 62% along c, a contrast of 2 points by the unrounded values.", "The absorption of a small sphere of it in water has no strong, clear peak between 0.5 and 5 eV, but rises to 59 μm² per μm³ by 5 eV. The sphere's plasmon needs ε₁ near −3.5 and a small ε₂.", "From 0.72 eV to 1.27 eV, ε₁ is negative for one polarisation and positive for another, and that is the widest of several such stretches. But to count as hyperbolic it has to be larger in size than ε₂ in both, and no such range is 0.05 eV wide. Within that stretch it comes nearest at 0.81 eV, where ε is −7.4 + 35i across c and 8.1 + 40i along c."]}, "run_times": {"this_property": ["r²SCAN single point with independent-particle optics (4 atoms, 726 k-points, 363-point k-mesh for the optics, 80 bands, k·p interpolation between the k-points): 56 s on 4 vCPUs (AMD EPYC)."]}}